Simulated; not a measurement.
{"formula": "Pb2O3", "space_group": "Cmcm", "property": "lattice thermal conductivity", "of": {"temperature_K": 300}, "method": {"name": "the phonons' Boltzmann equation with three-phonon, four-phonon and isotope scattering, and wave-like tunnelling between branches, on forces from r²SCAN+rVV10", "program": "The DFT code, phono3py 4.13 and FourPhonon 1.3, with our own scripts for the force constants", "known_error": "In our tests near 300 K, some in PBEsol, crystals that were too anharmonic for this method or had imaginary modes came out at 0.3 to 4 times the measured value."}, "notes": ["An element's sites are numbered in the order in which the structure lists them.", "Wavevectors q are in the reciprocal axes of the conventional cell. After ≡ comes the shortest equivalent one.", "The vibrations are calculated without spin–orbit coupling, which can shift them with such heavy atoms.", "The remaining notes are on the crystal's structure and ground state.", "The gap in r²SCAN+rVV10 is typically 20 to 30% too narrow, by our tests."], "caution": "Some of these results are doubtful; see the notes after them.", "values": {"conductivity_W_per_m_K": null}, "structure": {"cell": {"a": 3.341, "b": 11.045, "c": 8.15}, "sites": [["Pb", "4a", 0, 0, 0], ["Pb", "4c", 0, 0.2707, 0.25], ["O", "4c", 0, 0.9247, 0.25], ["O", "8f", 0, 0.3729, 0.5358]], "relaxed_in": "r²SCAN+rVV10", "starting_structure": "a calculated one from the Alexandria database"}, "ground_state": {"method": "r²SCAN+rVV10", "program": "dft", "energy_above_hull_meV_per_atom": 16, "magnetic_order": "none"}, "notes_on_the_results": {"notes": ["The conductivity isn't settled, since at 300 K the calculated widths of its phonons are on average 8.5% of their frequencies, and we trust this perturbation theory only up to 8%. Without four-phonon scattering, whose calculated rates are unsure once they are so high, the mean width would be 5.7%. The fitted force constants give no imaginary phonon.", "The solution itself came to 2.66 W/(m K), as a mean over directions. That and the figures below may be far off, and count as no values. In our tests, crystals that were too anharmonic mostly came out at 0.4 to 0.9 times their measured conductivities, but CuI at 4 times. The force constants were fitted to the forces in 128 randomly displaced supercells, with Born charges found by perturbation theory with r²SCAN.", "By direction, the solution came to 4.29 W/(m K) along a, 1.15 along b and 2.55 along c.", "The heat capacity is 2.37 MJ/(m³ K). In displacements as large as classical thermal motion's, the cubic forces are 17% of the harmonic ones. The strongest bonds set that figure, which says little of a loosely held atom. Over all the modes, most of which carry little heat, the phonons' widths are on average 8.5% of their frequencies, and would be 5.7% without four-phonon scattering. Four-phonon collisions make 19% of the scattering of those that carry the heat.", "Half of the heat is carried by phonons below 76 cm⁻¹, and nine tenths below 308, in a spectrum that reaches 559. Half is carried by free paths of over 5.9 nm, in modes that hold 3.2% of the heat capacity. Half is carried by phonons that are faster than 2.1 km/s, and half by those that live longer than 2.4 ps. These medians follow whichever modes still carry the heat, so more scattering can raise them. Those figures are of the mean over directions. In the worst one, half of the heat is carried by modes that hold 0.22% of the heat capacity, and the carriers' velocities have a median component that way of 1.4 km/s, and their lifetimes a median of 9.9 ps. In the best, those are 2.1%, 2.6 km/s and 2.2 ps.", "By frequency, in steps of 50 cm⁻¹ from zero, the shares of the heat are 43, 18, 19, 7, 1, 2, 3 and 3%, with 5% above 400. By branch, counted from the lowest at each wavevector, the first 6 carry 16, 12, 15, 3, 3 and 2%, and the other 24 together 48%.", "These are the 8 modes with the largest shares of the heat on this mesh of 1,050 wavevectors, each with its number of equivalent wavevectors, its frequency, speed and lifetime, and their joint share: branch 1 at q = (0, 0, 1/7), ×2, 11 cm⁻¹, 1.9 km/s, 280 ps, 3.7%; branch 3 at q = (1/15, 0, 0), ×2, 31 cm⁻¹, 4.4 km/s, 42 ps, 3.7%; branch 3 at q = (1/15, 0, 1/7), ×4, 35 cm⁻¹, 4.0 km/s, 24 ps, 2.7%; branch 3 at q = (1/15, 1/5, 0), ×4, 32 cm⁻¹, 4.0 km/s, 21 ps, 2.4%; branch 2 at q = (1/15, 1/5, 0), ×4, 19 cm⁻¹, 2.4 km/s, 39 ps, 1.6%; branch 1 at q = (0, 1/5, 1/7), ×4, 13 cm⁻¹, 1.6 km/s, 70 ps, 1.3%; branch 2 at q = (0, 1/5, 1/7), ×4, 15 cm⁻¹, 1.7 km/s, 62 ps, 1.2%; branch 1 at q = (1/15, 1/5, 1/7), ×8, 17 cm⁻¹, 1.5 km/s, 36 ps, 1.1%. The modes nearest Γ also stand for the longer waves that the mesh misses, so their shares, and those of the lowest frequencies, depend on the mesh. The four-phonon rates are sampled at random, so the lifetime and share of a mode that is scattered mostly that way can be far off.", "It would be 31% higher without four-phonon scattering, the same with one isotope of each element, and 1% higher by relaxation times. Tunnelling between modes gives 13% of it, or 0.34 W/(m K), which is left out of the shares of the heat above. Our own correction for the longest sound waves, which phono3py's mesh samples poorly, gives 9% of the conductivity. In grains of 100 nm, whose walls scatter every phonon, it is 2.19 W/(m K), or 82% as much. Of the heat in those grains, tunnelling aside, half is carried below 97 cm⁻¹ and nine tenths below 334, and the lowest three branches carry 32%. With the bulk crystal's tunnelling, the conductivity within such a grain is 3.59 W/(m K) along a, 0.94 along b and 2.04 along c. Tunnelling isn't calculated again for the mean values without four-phonon scattering, with one isotope of each element and in grains, but is held at 0.34 W/(m K).", "By the fitted force constants, the lowest optical mode at Γ is 45 cm⁻¹, moving the atoms mostly along a, with 99% of its kinetic energy on Pb (99% on Pb2); and the lowest mode of the waves that double the cell, at the zone-boundary point q = (1, 0, 0) ≡ (0, 1, 0), is 20 cm⁻¹, moving the atoms mostly along a, with 94% of its kinetic energy on Pb (63% on Pb2 and 32% on Pb1). Under 40 cm⁻¹ the fit can be off by tens of cm⁻¹, and can hide a weak instability.", "At 300 K its phonons are strongly damped. Heat then also shifts their frequencies, which is left out, and can change the value by a third or more.", "A separate calculation of its harmonic spectrum, by frozen waves, found no imaginary mode at its own wavevectors.", "The remaining notes are on the crystal's structure and ground state.", "The crystal lies 16 meV per atom above another structure of this formula, one from the Materials Project in space group P2_1/c."]}, "run_times": {"this_property": ["Drawing of randomly displaced supercells: 2 s on 4 vCPUs (AMD EPYC).", "r²SCAN+rVV10 single point, 108 runs: from 6 s (40 atoms, 12 k-points) to 20 s (50 atoms, 15 k-points) on 16 vCPUs (AMD EPYC), summing to 22 min.", "r²SCAN+rVV10 single point, 24 runs (30 atoms): from 16 s (10 k-points) to 21 s (12 k-points) on 4 vCPUs (AMD EPYC), summing to 7.3 min.", "r²SCAN DFPT permittivity and Born charges with their ground state (10 atoms, 162 k-points, further k-points of its own for the field's response): 15 s on 16 vCPUs (AMD EPYC).", "phono3py and FourPhonon, phonon Boltzmann transport with three-phonon scattering and randomly sampled four-phonon processes, after a fit of force constants to given forces (10 atoms, 1,050 three-phonon q-points): 3.1 min on 16 vCPUs (Intel Xeon).", "Together these used 7.4 vCPU-hours."]}}